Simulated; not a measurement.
{"formula": "RhIr2Al3", "space_group": "P4/mmm", "property": "electric field gradients and quadrupole couplings", "method": {"name": "r²SCAN", "program": "dft", "known_error": "These runs use's own PAW data, which differ from the ground state's."}, "notes": ["The gradients are for atoms at rest. Vzz is the tensor's principal value of largest size. A coupling is the size of eQVzz/h, for the isotope's tabulated quadrupole moment Q (Stone, IAEA, INDC(NDS)-0833, 2021). A site's number counts its element's sites in the structure's order.", "Spin–orbit coupling is left out, which can move the gradients at and beside Ir. In our tests it moved some heavy elements' by next to nothing, and Bi's in Bi₂Se₃ by over half."], "caution": "Some of these results are doubtful; see the notes after them.", "values": {"sites": {"Rh": {"Vzz_1e21_V_per_m2": 0.9, "asymmetry": 0.0}, "Ir": {"Vzz_1e21_V_per_m2": -1.19, "asymmetry": 0.0, "Vzz_axis": "along c", "isotope": "191Ir", "quadrupole_coupling_size_MHz": 23.5, "highest_NQR_line_MHz": 11.8}, "Al1": {"Vzz_1e21_V_per_m2": 0.02}, "Al2": {"Vzz_1e21_V_per_m2": -0.01}}}, "structure": {"cell": {"a": 2.987, "c": 8.966}, "sites": [["Rh", "1a", 0, 0, 0], ["Ir", "2g", 0, 0, 0.3325], ["Al", "1d", 0.5, 0.5, 0.5], ["Al", "2h", 0.5, 0.5, 0.1639]], "relaxed_in": "r²SCAN", "starting_structure": "a calculated one from the Alexandria database"}, "ground_state": {"method": "r²SCAN", "program": "dft", "energy_above_hull_meV_per_atom": 1, "magnetic_order": "none"}, "notes_on_the_results": {"notes": ["By Löwdin's projections in the DFT code, Ir's d orbitals hold 8.19 electrons, and dxy + dx²−y² − (dxz + dyz)/2 − dz² is −0.03, with z along the axis of Vzz. These counts move charge from anions to cations, so they compare only between sites with like neighbours, and to about 0.03 electron. A positive imbalance makes Vzz more positive, but uneven p orbitals, which aren't counted, often outweigh it.", "The gradient at Ir is less sure than the known error says.", "At Rh, Al1 and Al2, a coarser mesh of k-points may change the gradient by up to a quarter, or by 0.04 × 10²¹ V/m² where it is small.", "At Al1 the asymmetry comes out as 0.00, and 27Al's coupling and highest NQR line as 0.067 and 0.02 MHz. Only Vzz is given as a value, and it shows only that the gradient is near zero, since in a metal so small a one may be mostly the k-mesh's noise.", "At Al2 the asymmetry comes out as 0.00, and 27Al's coupling and highest NQR line as 0.052 and 0.016 MHz. Only Vzz is given as a value, and it shows only that the gradient is near zero, since in a metal so small a one may be mostly the k-mesh's noise."]}, "run_times": {"this_property": ["r²SCAN single point with electric field gradients (6 atoms, 4,800 k-points): 21 s on 4 vCPUs (Intel Xeon).", "r²SCAN single point with electric field gradients on a coarser k-mesh as a check (6 atoms, 2,250 k-points): 9 s on 4 vCPUs (AMD EPYC).", "r²SCAN single point (6 atoms, 1,152 k-points): 12 s on 4 vCPUs (AMD EPYC).", "Together these used 2.8 vCPU-minutes."]}}